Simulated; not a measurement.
{"formula": "Mg2Pt4ZnSi3", "space_group": "P-4m2", "property": "orbital make-up of the electronic states", "method": {"name": "r²SCAN, with Löwdin's projections of the states", "program": "our DFT code", "known_error": "In our tests on 61 crystals, our DFT code and VASP agreed within 0.05 eV on a centre and 1 point on a share nine times in ten, but another choice of orbitals often changes a share by 10 to 60% of itself, and typically moves a centre by 0.1 eV, or by 0.3 for an early metal's d and 0.7 for a metal's p."}, "notes": ["Our DFT code projects the states on free atoms' orbitals, made orthogonal by Löwdin's method, and our own script averages over energy, so counts and shares are approximate.", "A shell's centre is the mean energy of the middle 80% of its filled states, over all its element's atoms, and its marks are the means around their 10% and 90% points. Its count includes its share of the bonds, so a formally empty shell has one too.", "In our tests against measurement (in arXiv:1505.05245 and arXiv:2007.11150), r²SCAN put the d states of Zn and Cd 1.6 to 3.2 eV too high.", "Energies are from the Fermi level, and states are counted down to −12 eV, or −17 for Zn 3d and Si 3p. A shell may have gaps between its marks, so its centre is a mean and needn't be a level. Weight in a distant band can pull a mark far out, and the centre too.", "Densities of states are of both spins, and are converged to about 5%, except beside narrow peaks and in dips. Those at the Fermi level are averaged over about 0.1 eV, so beside a steep edge they take in its tail.", "The rest of the states lies in shells that aren't named, such as most elements' outer s, or in no orbital, as between the atoms. Most metals' empty p shells aren't projected on, so their neighbours' counts and shares take in part of that weight.", "These states are calculated without spin–orbit coupling, which would split Pt 5d."], "structure": {"cell": {"a": 3.898, "c": 10.795}, "sites": [["Mg", "2g", 0, 0.5, 0.2702], ["Pt", "1a", 0, 0, 0], ["Pt", "1b", 0.5, 0.5, 0], ["Pt", "2g", 0, 0.5, 0.6506], ["Zn", "1c", 0.5, 0.5, 0.5], ["Si", "1d", 0, 0, 0.5], ["Si", "2g", 0, 0.5, 0.8637]], "relaxed_in": "r²SCAN", "starting_structure": "a calculated one from the Alexandria database"}, "values": {"filled_shells": {"Pt 5d": {"electrons_per_atom": 9.1, "centre_eV": -4.63, "lower_mark_eV": -7.0, "upper_mark_eV": -2.7}, "Zn 3d": {"electrons_per_atom": 10.0, "centre_eV": -7.79, "lower_mark_eV": -8.0, "upper_mark_eV": -6.6}, "Si 3p": {"electrons_per_atom": 3.2, "centre_eV": -4.61, "lower_mark_eV": -7.6, "upper_mark_eV": -0.8}}, "states_at_the_fermi_level_per_eV_per_atom": 0.33, "mean_states_per_eV_per_atom_in_ranges_from_the_fermi_level": {"−1.5 to 0 eV": 0.28, "−0.3 to 0 eV": 0.29, "0 to 0.3 eV": 0.41, "0 to 1.5 eV": 0.38}, "shares_at_the_fermi_level_percent": {"Si 3p": 44, "Pt 5d": 27, "the rest": 29}, "states_at_the_fermi_level_per_eV_per_atom_of_its_element": {"Pt 5d": 0.22, "Zn 3d": 0.012, "Si 3p": 0.47}}, "ground_state": {"method": "r²SCAN", "program": "our DFT code", "energy_above_hull_meV_per_atom": 100, "magnetic_order": "none"}, "notes_on_the_results": {"notes": ["Within 1.5 eV of the Fermi level the density of states, per eV and atom and averaged over about 0.1 eV, is highest (0.46) at +0.60 eV. Within 1.5 eV of the Fermi level it is lowest (0.24) at −0.95 eV."]}, "run_times": {"this_property": ["Our DFT code, r²SCAN single point with density of states (10 atoms, 324 k-points, 1,734-point k-mesh for the density of states): 37 s on 16 vCPUs (Intel Xeon)."]}}